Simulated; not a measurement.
{"formula": "Ba6BiB3S12", "space_group": "P2_1/c", "property": "a calculation that gave no result", "of": "relaxed structure and ground state", "method": {"name": "r²SCAN", "program": "ABINIT 10.8.3", "in_general": "The crystal is relaxed with density functional theory in ABINIT, a plane-wave PAW code, using r²SCAN, a meta-GGA functional, with spin. DFT starts from a learned potential's guess (PET-MAD or PET-OMat) where that lies near the starting structure, and from the starting structure too where the guess goes far. A few collinear magnetic orders are tried wherever a moment survives, and the relaxation keeps the starting symmetry unless such an order lowers it. All this is at 0 K, for perfectly ordered crystals, without zero-point energy, spin–orbit coupling, a Hubbard U or long-range dispersion forces. ABINIT's PAW files are the JTH set, which was made with PBE."}, "notes": ["Its times may leave out other runs that it had begun."], "structure": {"relaxed_in": null, "starting_structure": "a measured one from the Crystallography Open Database", "before_relaxation": {"space_group": "P2_1/c", "cell": {"a": 12.946, "b": 21.17, "c": 8.421, "beta": 101.69}, "sites": [["Ba", "4e", 0.0121, 0.1581, 0.3697], ["Ba", "4e", 0.1096, 0.6322, 0.659], ["Ba", "4e", 0.2637, 0.0824, 0.0614], ["Ba", "4e", 0.2684, 0.012, 0.5496], ["Ba", "4e", 0.369, 0.6377, 0.4052], ["Ba", "4e", 0.4862, 0.6665, 0.9697], ["Bi", "4e", 0.26, 0.247, 0.738], ["B", "4e", 0.057, 0.0057, 0.7698], ["B", "4e", 0.2371, 0.7207, 0.0279], ["B", "4e", 0.472, 0.5306, 0.7349], ["S", "4e", 0.0785, 0.0187, 0.2383], ["S", "4e", 0.0923, 0.0848, 0.7096], ["S", "4e", 0.1096, 0.2049, 0.0266], ["S", "4e", 0.135, 0.7372, 0.3934], ["S", "4e", 0.1645, 0.5486, 0.3459], ["S", "4e", 0.2303, 0.6353, 0.0316], ["S", "4e", 0.2629, 0.1525, 0.4189], ["S", "4e", 0.3371, 0.5563, 0.7297], ["S", "4e", 0.3468, 0.74, 0.659], ["S", "4e", 0.4086, 0.206, 0.1158], ["S", "4e", 0.4334, 0.0874, 0.8146], ["S", "4e", 0.4934, 0.5497, 0.2036]]}}, "notes_on_the_results": {"notes": ["The electrons did not reach self-consistency."]}, "run_times": {"this_calculation": ["The learned potential PET-MAD, first guess at the structure, which DFT may not use (88 atoms): 37 s on 4 vCPUs (AMD EPYC).", "ABINIT, r²SCAN single point, 2 runs (88 atoms, 4 k-points, spin-polarised, light settings): 2.4 to 2.8 h each on 16 vCPUs (AMD EPYC).", "The learned potential PET-OMat, finite-difference Hessian to precondition DFT's relaxation, 2 runs (88 atoms): 31 to 35 s each on 4 vCPUs (AMD EPYC).", "ABINIT, r²SCAN relaxation, with its SCF unconverged, 2 runs (88 atoms): 3.9 h (4 k-points) and 4.4 h (3 k-points) on 16 vCPUs.", "ABINIT, r²SCAN relaxation, with its SCF unconverged, 2 runs (88 atoms): 68 min (3 k-points) and 2.0 h (4 k-points) on 32 vCPUs (AMD EPYC).", "ABINIT, check of an input that wasn't run, unfinished, 2 runs: 1 to 2 s each on 16 vCPUs (AMD EPYC).", "Together these used 315 vCPU-hours."]}}